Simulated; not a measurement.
{"formula": "VAsTe", "space_group": "Immm", "property": "electric field gradients and quadrupole couplings", "method": {"name": "r²SCAN", "program": "dft", "known_error": "In our tests on 74 crystals, none a known magnet or with a U, 83 quadrupole couplings lay typically 10% from the measured ones, but small ones can be far off, and in four salts with nearly degenerate d orbitals Fe's Mössbauer splittings were mostly 1.6 to 3 times too large."}, "notes": ["The gradients are for atoms at rest. Vzz is the tensor's principal value of largest size. A coupling is the size of eQVzz/h, for the isotope's tabulated quadrupole moment Q (Stone, IAEA, INDC(NDS)-0833, 2021).", "Spin–orbit coupling is left out, which can move the gradients at and beside Te. In our tests it moved some heavy elements' by next to nothing, and Bi's in Bi₂Se₃ by over half.", "The gradients are those of the magnetic state, whose order, uneven filling of the orbitals or slight distortion can give a site a gradient or an asymmetry that the structure's symmetry forbids. Where it makes a site's atoms differ, the largest is given. An NQR line leaves out the hyperfine field of that order, which would split it.", "The remaining notes are on the crystal's structure and ground state.", "r²SCAN can give a metal moments that are too large, or that the real one lacks, and can choose the wrong order."], "caution": "Some of these results are doubtful; see the notes after them.", "values": {"sites": {"V": {"Vzz_1e21_V_per_m2": 1.73, "asymmetry": 0.76, "isotope": "51V", "quadrupole_coupling_size_MHz": 2.18, "highest_NQR_line_MHz": 0.438}, "As": {"Vzz_1e21_V_per_m2": 9.35, "asymmetry": 0.01, "Vzz_axis": "along b (towards a neighbouring As)", "isotope": "75As", "quadrupole_coupling_size_MHz": 70.3, "highest_NQR_line_MHz": 35.2}, "Te": {"Vzz_1e21_V_per_m2": -7.57, "asymmetry": 0.82}}}, "structure": {"cell": {"a": 3.514, "b": 5.503, "c": 12.402}, "sites": [["V", "4i", 0, 0, 0.3758], ["As", "4g", 0, 0.2752, 0], ["Te", "4j", 0.5, 0, 0.2046]], "relaxed_in": "r²SCAN", "starting_structure": "a calculated one from the Alexandria database"}, "ground_state": {"method": "r²SCAN", "program": "dft", "energy_above_hull_meV_per_atom": 144, "magnetic_order": "antiferromagnetic"}, "notes_on_the_results": {"notes": ["By Löwdin's projections, As's p orbital along the axis of Vzz holds 1.04 electrons, and the two across it 1.24 each on average. These counts move charge from anions to cations, so they compare only between sites with like neighbours, and to about 0.03 electron. In our tests an imbalance of under 0.2 electron followed the gradient poorly.", "At V and Te, a coarser mesh of k-points may change the gradient by up to a quarter, or by 0.04 × 10²¹ V/m² where it is small.", "Where the asymmetry is near 1, Vzz's sign and axis say little.", "The remaining notes are on the crystal's structure and ground state.", "In its magnetic order, a distortion strains the crystal by up to 0.4% and shifts atoms by up to 0.04 Å, which is averaged out in the structure that is given."]}, "run_times": {"this_property": ["r²SCAN single point with electric field gradients, 2 runs (12 atoms, spin-polarised): 17 s (400 k-points) and 86 s (875 k-points) on 16 vCPUs.", "r²SCAN single point (12 atoms, 480 k-points, spin-polarised): 49 s on 16 vCPUs (AMD EPYC).", "Together these used 41 vCPU-minutes."]}}